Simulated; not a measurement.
{"formula": "NH4ZnBP2O8", "space_group": "P-1", "property": "spin–orbit splittings at the band edges", "method": {"name": "r²SCAN with spin–orbit coupling", "program": "dft", "known_error": "In our tests on 11 semiconductors with no atom heavier than tellurium, r²SCAN's split-off energies were typically 5% under the measured ones (in Carrier and Wei, arXiv:cond-mat/0403409), while its gaps are usually too narrow, and its spin splittings have had only one test against measurement (Sakano et al., arXiv:1205.3005)."}, "notes": ["The bands, and so the gap, were made self-consistent with spin–orbit coupling, with no atom moved.", "The crystal has an inversion, which with time reversal keeps every level twofold, so no band's spins are split.", "Coordinates of k are in the reciprocal axes of the conventional cell.", "The remaining notes are on the crystal's structure and ground state.", "The gap in r²SCAN is typically 20 to 30% too narrow, by our tests."], "structure": {"cell": {"a": 7.424, "b": 7.671, "c": 7.788, "alpha": 61.31, "beta": 77.01, "gamma": 64.89}, "sites": [["N", "2i", 0.2332, 0.3847, 0.2566], ["H", "2i", 0.1043, 0.5047, 0.2644], ["H", "2i", 0.2281, 0.3497, 0.1463], ["H", "2i", 0.2516, 0.248, 0.3861], ["H", "2i", 0.3506, 0.4342, 0.2301], ["Zn", "2i", 0.3076, 0.7479, 0.5458], ["B", "2i", 0.1962, 0.0826, 0.9992], ["P", "2i", 0.0382, 0.089, 0.7004], ["P", "2i", 0.4732, 0.2724, 0.8338], ["O", "2i", 0.0545, 0.084, 0.1661], ["O", "2i", 0.0818, 0.1748, 0.825], ["O", "2i", 0.1099, 0.7164, 0.4498], ["O", "2i", 0.2277, 0.9889, 0.6034], ["O", "2i", 0.2907, 0.2293, 0.9701], ["O", "2i", 0.3396, 0.8678, 0.0353], ["O", "2i", 0.4407, 0.5024, 0.7791], ["O", "2i", 0.4919, 0.2208, 0.6652]], "relaxed_in": "r²SCAN", "starting_structure": "a calculated one from the Materials Project"}, "values": {"r²SCAN_gap_without_the_coupling_eV": 5.66, "r²SCAN_gap_with_the_coupling_eV": 5.66, "valence_top_at": "zone-boundary point k = (0, 0, 0.5)", "conduction_bottom_at": "Γ", "valence_spin_splitting_meV": 0, "valence_spin_splitting_coefficient_α_eV_Å": 0, "conduction_spin_splitting_meV": 0, "conduction_spin_splitting_coefficient_α_eV_Å": 0}, "ground_state": {"method": "r²SCAN", "program": "dft", "energy_above_hull_meV_per_atom": 0, "magnetic_order": "none"}, "notes_on_the_results": {"notes": ["Without the coupling, neither edge is a threefold level that lies clear of the other bands, so no split-off energy is given."]}, "run_times": {"this_property": ["r²SCAN+SOC single point with band energies (34 atoms, 3×3×3 k-mesh, with a search for the band edges over many further k-points): 20 s on 16 vCPUs (AMD EPYC)."]}}